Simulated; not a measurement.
{"formula": "CrN6H18I7", "space_group": "C2/m", "property": "orbital make-up of the electronic states", "method": {"name": "r²SCAN+U+rVV10 (U = 1 eV on Cr), with Löwdin's projections of the states", "program": "our DFT code", "known_error": "In our tests on eleven compounds of Cr to Ni, VASP's U, which acts on other orbitals than our DFT code's, gave the d states 1 to 9 points more of the valence edge, in one made the lowest empty state another band's, and moved the d states' centre up by up to 0.4 eV and the anion's p down by up to 0.6 in the five where those were compared, while another choice of orbitals often changes a share by 10 to 60% of itself."}, "notes": ["Our DFT code projects the states on free atoms' orbitals, made orthogonal by Löwdin's method, and our own script averages over energy, so counts and shares are approximate.", "A shell's centre is the mean energy of the middle 80% of its filled states, over all its element's atoms, and its marks are the means around their 10% and 90% points. Its count includes its share of the bonds, so a formally empty shell has one too.", "What a shell has below the lowest energy that is counted, as in the 2s bands of N, O and F, is left out, so its count can be short.", "Energies are from the valence-band top, and states are counted down to −12 eV. A shell may have gaps between its marks, so its centre is a mean and needn't be a level. Weight in a distant band can pull a mark far out, and the centre too.", "The U lowers the filled states of the shell that it acts on and raises the empty ones, so these figures depend on its size.", "The shares of the highest filled and the lowest empty state are means over any states that are degenerate with them. Those within 0.3 eV can differ, since a flatter band nearby can outweigh that state.", "The rest of the states lies in shells that aren't named, such as most elements' outer s, or in no orbital, as between the atoms. Most metals' empty p shells aren't projected on, so their neighbours' counts and shares take in part of that weight.", "These states are calculated without spin–orbit coupling, which would split I 5p.", "The remaining notes are on the crystal's structure and ground state.", "In our tests on oxides, the gap in r²SCAN with a U missed measured ones by 0.5 eV on average, and was about as often too wide as too narrow.", "With spin–orbit coupling a gap in r²SCAN+U+rVV10 is usually too narrow, so it needn't be nearer the real one than the gap without.", "r²SCAN+U+rVV10 can choose the wrong magnetic order, or give one to a crystal that really has none."], "caution": "The crystal's structure or ground state is in some doubt; see the notes after the results.", "values": {"filled_shells": {"Cr 3d": {"electrons_per_atom": 4.2, "centre_eV": -3.13, "lower_mark_eV": -5.8, "upper_mark_eV": -2.3}, "N 2p": {"electrons_per_atom": 4.3, "centre_eV": -6.74, "lower_mark_eV": -8.4, "upper_mark_eV": -4.1}, "H 1s": {"electrons_per_atom": 0.5, "centre_eV": -7.82, "lower_mark_eV": -8.6, "upper_mark_eV": -5.6}, "I 5p": {"electrons_per_atom": 5.3, "centre_eV": -1.47, "lower_mark_eV": -3.5, "upper_mark_eV": -0.4}}, "shares_within_0.3_eV_of_the_valence_band_top_percent": {"I 5p": 98, "N 2p": 1, "the rest": 1}, "shares_within_0.3_eV_of_the_conduction_band_bottom_percent": {"I 5p": 93, "H 1s": 1, "N 2p": 1, "the rest": 5}, "shares_of_the_highest_filled_state_percent": {"I 5p": 99}, "shares_of_the_lowest_empty_state_percent": {"I 5p": 93, "H 1s": 1, "the rest": 5}, "other_spins_edge_below_the_valence_band_top_eV": 0.0, "other_spins_edge_above_the_conduction_band_bottom_eV": 0.01, "top_and_bottom_have_opposite_spins": true}, "structure": {"cell": {"a": 15.929, "b": 7.78, "c": 9.446, "beta": 121.93}, "sites": [["Cr", "2a", 0, 0, 0], ["N", "4i", 0.1422, 0, 0.0443], ["N", "8j", 0.0437, 0.1923, 0.1803], ["H", "4i", 0.1948, 0, 0.1699], ["H", "8j", 0.014, 0.2682, 0.839], ["H", "8j", 0.0929, 0.2761, 0.1783], ["H", "8j", 0.0774, 0.1511, 0.301], ["H", "8j", 0.1585, 0.1044, -0.0024], ["I", "2d", 0, 0.5, 0.5], ["I", "4i", 0.1021, 0, 0.6262], ["I", "4i", 0.3116, 0, 0.4864], ["I", "4i", 0.3339, 0, 0.9575]], "relaxed_in": "r²SCAN+U+rVV10 (U = 1 eV on Cr)", "starting_structure": "a calculated one from the Materials Project"}, "ground_state": {"method": "r²SCAN+U+rVV10", "program": "our DFT code", "energy_above_hull_meV_per_atom": 18, "magnetic_order": "ferromagnetic", "kind_of_order_is_decided_in_this_method": false}, "notes_on_the_results": {"notes": ["The remaining notes are on the crystal's structure and ground state.", "The magnetic order is undecided, since the lowest states are too close to rank with confidence. The spins lie 7.8 Å or more apart and hardly couple, so they would be paramagnetic at all but the lowest temperatures."]}, "run_times": {"this_property": ["Our DFT code, r²SCAN+U+rVV10 single point with density of states (32 atoms, 5×5×5 k-mesh, 10×10×10 k-mesh for the density of states, spin-polarised): 4.4 min on 16 vCPUs (AMD EPYC)."]}}